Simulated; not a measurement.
{"formula": "K3PbRh3O8", "space_group": "R-3m", "property": "refractive index and optical absorption", "method": {"name": "r²SCAN by independent particles, moved to HSE06's gap, without excitons, local fields, phonons or spin–orbit coupling", "program": "dft", "known_error": "In our tests on 54 crystals with direct gaps over 1.2 eV, it missed the refractive index measured below the gap by 3% on average, while Abbe numbers were about a quarter too high, and absorption near the edge was often only half the measured."}, "notes": ["If p, d or f levels of Pb form a band edge, spin–orbit coupling mixes them, which can brighten a weak or forbidden transition, though not one that parity forbids.", "If this gap lies between the filled and the empty d levels of Rh, excitations within that shell can absorb light far below it.", "The onsets share the error of HSE06's gap. In our tests on 13 compounds of Ru, Rh or Os without moments, to which it gave under 2.3 eV, HSE06's gap was always wider than the measured one, by 0.35 eV on average.", "The remaining notes are on the crystal's structure and ground state.", "In our tests on compounds of Rh, Ir, Pd, Pt or Au with oxygen or a halogen, the gap in r²SCAN was typically 30 to 50% narrower than HSE06's, which may itself be too wide."], "caution": "Some of these results are doubtful; see the notes after them.", "structure": {"cell": {"a": 6.375, "c": 17.827}, "sites": [["K", "9d", 0.5, 0, 0.5], ["Pb", "3a", 0, 0, 0], ["Rh", "9e", 0.5, 0, 0], ["O", "6c", 0, 0, 0.2775], ["O", "18h", 0.1554, 0.8446, 0.608]], "relaxed_in": "r²SCAN", "starting_structure": "a calculated one from the Alexandria database"}, "values": {"refractive_index_at_long_wavelengths": 2.37, "electronic_permittivity": 5.62, "refractive_index_at_589_nm": 2.6, "refractive_index_at_589_nm_by_polarisation": {"across c": 2.81, "along c": 2.1}, "birefringence_at_long_wavelengths": 0.497, "birefringence_at_589_nm": 0.719, "abbe_number": null, "onset_of_direct_absorption_at_1_per_μm_eV": 2.82, "onset_above_band_gap_eV": 0.27, "onset_of_direct_absorption_at_10_per_μm_eV": 2.9, "direct_absorption_at_589_nm_per_μm": 0, "efficiency_of_an_ideal_solar_cell_0.5_μm_thick_by_direct_absorption_percent": 6.0}, "ground_state": {"method": "r²SCAN", "program": "dft", "energy_above_hull_meV_per_atom": 34, "magnetic_order": "none"}, "notes_on_the_results": {"notes": ["Every transition is moved up by 1.00 eV, which makes the least direct gap 2.82 eV, as in HSE06. The band gap in HSE06 is 2.55 eV, and without phonons nothing is absorbed between the two.", "The transition across r²SCAN's least direct gap, at Γ, is forbidden or nearly so: its Kane energy 2|p|²/m is under 0.01 eV. The first transition at that point whose mean Kane energy is 1 eV or more lies 2.10 eV higher. But absorption is strong just above that gap, so the transition across the least direct gap doesn't describe the edge.", "The polarisations' onsets lie close together: their spread, from where one reaches 1 per μm to where all do, is 0.04 eV.", "Up to 10 eV, the mean ε₂, smoothed by 0.1 eV, has peaks of 8.2 at 3.2 eV, 3.5 at 4.5 eV, 7.8 at 6.7 eV and 6.0 at 7.5 eV.", "The mean index rises by 0.2871 from 656 to 486 nm, for an Abbe number of 5.6, which doesn't count, since with phonons the crystal would absorb some of that light across its indirect gap.", "Sunlight (AM1.5G) offers 5.6 mA/cm² above the band gap of 2.55 eV, of which a film 500 nm thick on a mirror, with no reflection at its front, absorbs 2.9 by direct transitions. With only the radiative loss of a perfect absorber with that gap, a film's efficiency would be 6.0%."]}, "run_times": {"this_property": ["HSE06 single point with band energies (15 atoms, 4×4×4 k-mesh, bands at 1 k-point): 13 s on 16 vCPUs (AMD EPYC).", "r²SCAN single point with independent-particle optics (15 atoms, 108 k-points, 131 bands, k·p interpolation between the k-points): 37 s on 4 vCPUs (AMD EPYC).", "r²SCAN single point with independent-particle optics (15 atoms, 108 k-points, 1 k-point for the optics, 37 empty bands): 13 s on 4 vCPUs (AMD EPYC).", "Together these used 6.8 vCPU-minutes."]}}